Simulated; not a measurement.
{"title": "Co-reactant's ligand exchange, on α-cristobalite SiO₂(101) with 4.9 single silanols per nm²: first HfCl₄ binds at O–H and loses Cl as HCl; and in this step NH₃ replaces the grafted group's Cl with NH₂, releasing HCl", "sort": "co-reactant's ligand exchange", "process": "Steps of this sort occur in a co-reactant's half-cycle of atomic layer deposition. These molecules and this surface are one of many combinations that were calculated for comparison, and need not be a working process.", "equation": "O–HfCl₃* + NH₃ → O–HfCl₂(NH₂)* + HCl", "notation": "A star marks what is bound to the surface. The atoms before a grafted atom count the surface's hydrogens that its ligands have taken, and it may be bonded to more.", "surface": "α-cristobalite SiO₂(101) with 4.9 single silanols per nm², carrying the product of O–H* + HfCl₄ → O–HfCl₃* + HCl. Its Hf atom is bonded to one O and one OH of the face's own", "molecules": ["HfCl₄, hafnium tetrachloride", "NH₃, ammonia", "HCl, hydrogen chloride"], "series": [{"series": "on several surfaces: first HfCl₄ binds at X–H and loses Cl as HCl; and in this step NH₃ replaces the grafted group's Cl with NH₂, releasing HCl", "what_changes": "the surface", "here": "α-cristobalite SiO₂(101) with 4.9 single silanols per nm²"}, {"series": "on α-cristobalite SiO₂(101) with 4.9 single silanols per nm²: first MCl₄ binds at O–H and loses Cl as HCl; and in this step NH₃ replaces the grafted group's Cl with NH₂, releasing HCl", "what_changes": "the central atom M", "here": "Hf"}, {"series": "on α-cristobalite SiO₂(101) with 4.9 single silanols per nm²: first HfL₄ binds at O–H and loses L as HL; and in this step NH₃ replaces the grafted group's L with NH₂, releasing HL", "what_changes": "the ligand L", "here": "Cl"}, {"series": "on α-cristobalite SiO₂(101) with 4.9 single silanols per nm²: first HfCl₄ binds at O–H and loses Cl as HCl; and in this step HY replaces the grafted group's Cl with Y, releasing HCl", "what_changes": "the molecule HY", "here": "NH₃"}], "method": {"slab": "The slab was cut from the bulk crystal, with two sheets of tetrahedra. Its lowest layers are held at the bulk's places, and their cut bonds are capped with H. Its top was annealed with the learned potential PET-MAD-S 1.6, and r²SCAN+rVV10 then chose among several forms. The cell has r²SCAN+rVV10's own lattice constants. For this record DFT relaxed all but the 40 held atoms of the slab's 115 (HfSi₃₂H₁₅O₆₄Cl₃), in a periodic cell of 12.86 by 12.86 Å at 99° (1.63 nm²) that is 27.5 Å high.", "dft": "Plane-wave PAW DFT in our DFT code, with a cutoff of 540 eV (around which the plane waves fade out), the Γ point alone, Gaussian smearing of 0.01 eV and a dipole correction. Each gas is one molecule in a box, at the same cutoff. Structures were converged on r²SCAN+rVV10's own forces, to 0.03 eV/Å unless a doubt says otherwise, by our optimiser, in which a learned potential only chooses the next point. Each energy is then a single point with a search for lower electronic states, magnetic ones included. The values in HSE06-D3(BJ), rev-vdW-DF2, RPBE and ωB97M-V are such single points on r²SCAN+rVV10's structures, and not those methods' own minima or saddles. RPBE has no dispersion term, so can put a state that dispersion binds, as it does a large adsorbed molecule, far too high.", "search": "Paths were searched with the potential PET-MAD (PET-MAD-S 1.6, learned from r²SCAN without spin), with D3(BJ) added. From 8 choices of reacting atoms it relaxed 203 poses with the bonds half made, tried to climb from 33 of them to saddles, and drove the bonds from 20 other starts, and found 14 paths, repeats included. The choices were of these sorts: at the grafted Hf, with the molecule's hydrogen going straight to the Cl; at the grafted Hf, with the molecule's proton passed on by an OH bonded to one Si; at the grafted Hf, with the molecule's proton passed on by an OH bonded to one Hf and one Si. A second learned potential made 147 further searches for saddles and relaxed 200 poses of the adsorbed gas. The path that is given began as the second potential's proposal. 7 of the lowest paths were then tried in DFT. The record gives one that runs downhill from the gas if there is one, and otherwise the lowest, preferring those without side reactions. Each saddle has a negative curvature in DFT, and was followed down on both sides. A lower path, or another reaction altogether, may exist. Any barrier between the gas and the path's start wasn't searched for in DFT.", "zero_point_terms": "They are harmonic, from the vibrations of 11 atoms at and around the reacting bonds, with all the others held. Each is for r²SCAN+rVV10's own states, and needn't suit a method whose value is between others.", "warnings": "The optimiser's points go through the program's interface for dynamics, which can warn of a trajectory's energy whenever the search jumps to an unrelated structure. A real change of electronic state at a given structure shows against its single point, and is then listed as a doubt."}, "known_errors": ["This sort of step missed our check against measurements. Against 4 measured apparent activation energies, of silanes with silica's OH and of water with Al–CH₃, with zero-point terms added, r²SCAN+rVV10 was off by 0.27 eV on average (31% of their mean size), and too low in 2. On the same structures the error was 0.26 eV (30%) in HSE06-D3(BJ), 0.28 eV (33%) in rev-vdW-DF2, 0.48 eV (56%) in RPBE. Of 5 differences over 0.3 eV between those cases, r²SCAN+rVV10 had the right sign in 3, and was off by 0.45 eV (55%) on average. One reference was measured in supercritical CO₂, and one is our slope through two measured rates. No barrier of a metal precursor, or on a nitride, was checked. As a rough test of energies, one molecule's ligand exchanges in r²SCAN+rVV10 released this share of a whole cycle's measured heat, which includes the film's condensation: 72% for Al₂O₃.", "In 97 random steps of this kind, searched with one potential, a second search with twice the tries found a path more than 0.1 eV lower, or one with no barrier, in 16, where barriers averaged 0.9 eV. Three slower ones hadn't ended, and neither search can find a mechanism that wasn't among its routes.", "On our structures, mostly of non-metals, VASP's single points repeated 133 of r²SCAN+rVV10's barriers to 0.008 eV on average (1% of their mean size), and 159 reaction energies to 0.012 eV (1%). A finer k-mesh moved such values by under 0.01 eV on average (under 1%), and by 0.17 eV at most.", "Energies are electronic ones, extrapolated to no smearing, with no zero-point, thermal or entropy terms and no spin–orbit coupling. They hold for this slab and coverage, and the slab's size wasn't varied for this case."], "doubts": ["Some of these results are doubtful; see the notes after them."], "reacting_bonds": {"site_and_mechanism": "at the grafted Hf, with the molecule's hydrogen going straight to the Cl", "bonds_to_form": ["H117–Cl115", "Hf112–N116"], "bonds_to_break": ["N116–H117"], "bonds_free_to_break_or_stay": ["Hf112–Cl115"]}, "outcome": "One saddle was found on the path. The path's largest rise is from the adsorbed complex to the products apart.", "values": [{"quantity": "barrier", "definition": "The energy of the saddle less that of the adsorbed complex. The path itself starts 0.37 eV above the latter, and no barrier between those two was calculated.", "eV": {"r²SCAN+rVV10": 1.9, "HSE06-D3(BJ)": 1.84, "rev-vdW-DF2": 1.77, "RPBE": 1.51, "ωB97M-V": 1.91}, "agreement": "The slab's 4 methods with dispersion span 0.14 eV, or 7% of r²SCAN+rVV10's value.", "zero_point_term_to_add_eV": {"r²SCAN+rVV10": -0.2}}, {"quantity": "saddle's energy from the gas", "definition": "The energy of the saddle less that of the reactants apart. It's negative where the saddle lies below the gas's level.", "eV": {"r²SCAN+rVV10": 0.66, "HSE06-D3(BJ)": 0.63, "rev-vdW-DF2": 0.63, "RPBE": 0.77, "ωB97M-V": 0.66}, "agreement": "The slab's 4 methods with dispersion agree on the sign, and span 0.03 eV, or 5% of r²SCAN+rVV10's value. RPBE, without dispersion, has the same sign as r²SCAN+rVV10.", "zero_point_term_to_add_eV": {"r²SCAN+rVV10": -0.07}}, {"quantity": "reverse barrier", "definition": "The energy of the saddle less that of the path's end.", "eV": {"r²SCAN+rVV10": 0.11, "HSE06-D3(BJ)": 0.11, "rev-vdW-DF2": 0.11, "RPBE": 0.03, "ωB97M-V": 0.06}, "agreement": "The slab's 4 methods with dispersion span 0.05 eV, or 45% of r²SCAN+rVV10's value.", "zero_point_term_to_add_eV": {"r²SCAN+rVV10": -0.01}}, {"quantity": "largest rise", "definition": "Each method's own largest rise from one state to a later one, between the reactants and the products, among the states that it calculated. In r²SCAN+rVV10 it's from the adsorbed complex to the products apart.", "eV": {"r²SCAN+rVV10": 2.15, "HSE06-D3(BJ)": 2.1, "rev-vdW-DF2": 1.99, "RPBE": 1.51, "ωB97M-V": 2.14}, "agreement": "The slab's 4 methods with dispersion span 0.16 eV, or 7% of r²SCAN+rVV10's value.", "zero_point_term_to_add_eV": {"r²SCAN+rVV10": -0.23}}, {"quantity": "adsorption energy", "definition": "The energy of the adsorbed complex less that of the reactants apart. It's negative where the gas binds, before it reacts. Only places near the reacting sites were searched.", "eV": {"r²SCAN+rVV10": -1.25, "HSE06-D3(BJ)": -1.22, "rev-vdW-DF2": -1.15, "RPBE": -0.74, "ωB97M-V": -1.25}, "agreement": "The slab's 4 methods with dispersion agree on the sign, and span 0.10 eV, or 8% of r²SCAN+rVV10's value. RPBE, without dispersion, has the same sign as r²SCAN+rVV10.", "zero_point_term_to_add_eV": {"r²SCAN+rVV10": 0.13}}, {"quantity": "reaction energy", "definition": "The energy of the products apart less that of the reactants apart. It's negative where the step releases energy. The surface after was relaxed from this path's end, and may not be in its lowest form.", "eV": {"r²SCAN+rVV10": 0.9, "HSE06-D3(BJ)": 0.88, "rev-vdW-DF2": 0.84, "RPBE": 0.78, "ωB97M-V": 0.89}, "agreement": "The slab's 4 methods with dispersion agree on the sign, and span 0.06 eV, or 7% of r²SCAN+rVV10's value. RPBE, without dispersion, has the same sign as r²SCAN+rVV10.", "zero_point_term_to_add_eV": {"r²SCAN+rVV10": -0.1}}, {"quantity": "reaction energy to the lowest product found", "definition": "The same equation's energy, to the lowest product of a separate search over sites and conformers, which a learned potential proposed and DFT relaxed. No path to that product was calculated. This case's series take this value. Its route or site, before it relaxed: at the grafted Hf, with the molecule's hydrogen going straight to the Cl. In it Hf112 is bonded to O98, N116, Cl113, O104 and Cl114; N116 is bonded to H119, H118 and Hf112.", "eV": {"r²SCAN+rVV10": 0.82, "HSE06-D3(BJ)": 0.83, "rev-vdW-DF2": 0.77, "RPBE": 0.73, "ωB97M-V": 0.82}, "agreement": "The slab's 4 methods with dispersion agree on the sign, and span 0.06 eV, or 7% of r²SCAN+rVV10's value. RPBE, without dispersion, has the same sign as r²SCAN+rVV10."}, {"quantity": "reaction energy before anything leaves", "definition": "The energy of the path's end less that of the reactants apart.", "eV": {"r²SCAN+rVV10": 0.55, "HSE06-D3(BJ)": 0.52, "rev-vdW-DF2": 0.52, "RPBE": 0.74, "ωB97M-V": 0.59}, "agreement": "The slab's 4 methods with dispersion agree on the sign, and span 0.07 eV, or 13% of r²SCAN+rVV10's value. RPBE, without dispersion, has the same sign as r²SCAN+rVV10.", "zero_point_term_to_add_eV": {"r²SCAN+rVV10": -0.05}}, {"quantity": "desorption energy of what leaves", "definition": "The energy of the products apart less that of the path's end. It includes the surface's relaxation afterwards, and no barrier to it was searched for.", "eV": {"r²SCAN+rVV10": 0.35, "HSE06-D3(BJ)": 0.36, "rev-vdW-DF2": 0.32, "RPBE": 0.03, "ωB97M-V": 0.3}, "agreement": "The slab's 4 methods with dispersion agree on the sign, and span 0.06 eV, or 17% of r²SCAN+rVV10's value.", "zero_point_term_to_add_eV": {"r²SCAN+rVV10": -0.05}}], "rate_constants": {"about": "log₁₀ of rates in s⁻¹ over one saddle at one site, by harmonic transition-state theory. Each takes its method's energies, and r²SCAN+rVV10's quantum vibrations of the atoms that the zero-point terms cover, with those under 50 cm⁻¹ raised to that. The spread is that of the methods with dispersion. It isn't the whole error, since tunnelling, other paths, anharmonic motion and the other atoms' entropy are left out. None is given where a barrier is too low for the theory, or from a molecule that the method binds by under 3kT. They haven't been checked against measurements, and aren't rates of growth or etching.", "tables": [{"of": "From the gas over the saddle. It's for a free site and an ideal gas at 1 Torr, and holds while adsorbed molecules mostly desorb again. None is given where they would mostly fill the site. The products lie above this saddle, so the whole step can be far slower.", "rates": [{"celsius": 300, "log10_per_second": {"r²SCAN+rVV10": -1.9, "HSE06-D3(BJ)": -1.6, "rev-vdW-DF2": -1.6, "RPBE": -2.9, "ωB97M-V": -1.9}, "spread_in_decades": 0.3}, {"celsius": 400, "log10_per_second": {"r²SCAN+rVV10": -1.0, "HSE06-D3(BJ)": -0.8, "rev-vdW-DF2": -0.8, "RPBE": -1.8, "ωB97M-V": -1.0}, "spread_in_decades": 0.2}]}, {"of": "From the adsorbed complex over the saddle. The molecule can desorb instead, so this doesn't rank gases by how readily they react. The products lie above this saddle, so the whole step can be far slower.", "rates": [{"celsius": 100, "log10_per_second": {"r²SCAN+rVV10": -9.3, "HSE06-D3(BJ)": -8.5, "rev-vdW-DF2": -7.6, "RPBE": -4.0, "ωB97M-V": -9.4}, "spread_in_decades": 1.8}, {"celsius": 200, "log10_per_second": {"r²SCAN+rVV10": -4.3, "HSE06-D3(BJ)": -3.7, "rev-vdW-DF2": -2.9, "RPBE": -0.1, "ωB97M-V": -4.3}, "spread_in_decades": 1.4}, {"celsius": 300, "log10_per_second": {"r²SCAN+rVV10": -1.0, "HSE06-D3(BJ)": -0.5, "rev-vdW-DF2": 0.2, "RPBE": 2.5, "ωB97M-V": -1.0}, "spread_in_decades": 1.2}, {"celsius": 400, "log10_per_second": {"r²SCAN+rVV10": 1.3, "HSE06-D3(BJ)": 1.8, "rev-vdW-DF2": 2.3, "RPBE": 4.3, "ωB97M-V": 1.3}, "spread_in_decades": 1.0}]}, {"of": "Backwards from the path's end over the saddle. The molecule can desorb instead, so this doesn't rank gases by how readily they react.", "rates": [{"celsius": 100, "log10_per_second": {"r²SCAN+rVV10": 11.6, "HSE06-D3(BJ)": 11.7, "rev-vdW-DF2": 11.7, "RPBE": null, "ωB97M-V": null}}, {"celsius": 200, "log10_per_second": {"r²SCAN+rVV10": 12.0, "HSE06-D3(BJ)": 12.1, "rev-vdW-DF2": 12.0, "RPBE": null, "ωB97M-V": null}}]}]}, "states": {"about": "All of these are r²SCAN+rVV10's, unless a key names another method. An atom's number is its place in the cell, and a bonded neighbour is any atom within about 1.3 times the sum of the covalent radii, which at a saddle can be a mere contact. Energies count from the surface before the step, with any arriving gas far away. An imaginary wavenumber is from DFT's curvature along a direction that the optimiser's model gave, so its size is a lower limit. Stiff vibrations are the harmonic ones above 1300 cm⁻¹, of the atoms around the reacting bonds alone. A slab's gap and edges are those of the whole thin slab at its k-points, surface states and underside included, so they aren't the material's own. Where a molecule has no bound empty level, its LUMO is a state of its box. The dipole is the whole cell's, and is positive where its positive end is on top.", "in_order": [{"state": "the surface before the step", "is": "a minimum", "lengths_Å": {"Hf112–Cl115": 2.38}, "stiff_vibrations_per_cm": [3567], "bonded_neighbours_Å": {"Hf112": "O98 1.92, O104 2.35, Cl113 2.33, Cl114 2.36, Cl115 2.38", "Cl115": "Hf112 2.38"}, "bader_charges_e": {"Hf112": 2.54, "Cl115": -0.65}, "gap_eV": {"r²SCAN+rVV10": 5.37, "HSE06-D3(BJ)": 6.35}, "band_edges_from_the_vacuum_eV": {"r²SCAN+rVV10": {"highest_filled": -8.23, "lowest_empty": -2.86}, "HSE06-D3(BJ)": {"highest_filled": -8.85, "lowest_empty": -2.5}}, "dipole_e_Å": -0.46}, {"state": "the arriving gas", "is": "a molecule of NH₃", "lengths_Å": {"N116–H117": 1.01}, "stiff_vibrations_per_cm": [1670, 1671, 3475, 3592, 3594], "bonded_neighbours_Å": {"N116": "H119 1.01, H117 1.01, H118 1.01", "H117": "N116 1.01"}, "bader_charges_e": {"N116": -1.05, "H117": 0.35}, "homo_lumo_gap_eV": {"r²SCAN+rVV10": 6.23, "HSE06-D3(BJ)": 6.76}}, {"state": "the adsorbed complex", "is": "a minimum off the path, the lowest that was found with the gas whole, which may lie at another site", "energy_eV": -1.25, "lengths_Å": {"N116–H117": 1.02, "N116–Hf112": 2.33, "H118–O97": 1.91}, "stiff_vibrations_per_cm": [1642, 1669, 3346, 3500, 3556, 3651], "bonded_neighbours_Å": {"O97": "H101 0.97, Si73 1.63", "Hf112": "O98 1.97, O104 2.39, N116 2.33, Cl113 2.34, Cl115 2.41, Cl114 2.44", "N116": "H117 1.02, H119 1.02, H118 1.02, Hf112 2.33", "H117": "N116 1.02", "H118": "N116 1.02"}, "bader_charges_e": {"O97": -1.46, "Hf112": 2.59, "N116": -1.19, "H117": 0.41, "H118": 0.46, "sum over the atoms from the gas": 0.09}, "gap_eV": {"r²SCAN+rVV10": 5.32, "HSE06-D3(BJ)": 6.33}, "dipole_e_Å": -0.59}, {"state": "the path's start", "is": "a minimum", "energy_eV": -0.88, "lengths_Å": {"H117–Cl115": 2.71, "Hf112–N116": 2.37, "N116–H117": 1.02, "Hf112–Cl115": 2.48}, "other_bonds_since_the_reactants": "O105–Hf112 formed, and O104–Hf112 parted"}, {"state": "the saddle", "is": "a saddle", "energy_eV": 0.66, "lengths_Å": {"H117–Cl115": 1.29, "Hf112–N116": 2.05, "N116–H117": 2.99, "Hf112–Cl115": 4.37}, "angles_deg": {"N116–H117–Cl115": 122, "Hf112–Cl115–H117": 52, "H117–N116–Hf112": 93, "Cl115–Hf112–N116": 61}, "imaginary_wavenumber_per_cm": 81, "stiff_vibrations_per_cm": [1534, 2903, 3489, 3512, 3603], "bonded_neighbours_Å": {"Hf112": "O98 1.93, O105 2.36, N116 2.05, Cl114 2.33, Cl113 2.40", "Cl115": "H117 1.29", "N116": "H118 1.01, H119 1.01, Hf112 2.05", "H117": "Cl115 1.29"}, "bader_charges_e": {"Hf112": 2.57, "Cl115": -0.28, "N116": -1.35, "H117": 0.31}, "gap_eV": {"r²SCAN+rVV10": 4.98, "HSE06-D3(BJ)": 6.04}, "dipole_e_Å": -0.01, "other_bonds_since_the_reactants": "O105–Hf112 formed, and O104–Hf112 parted"}, {"state": "the path's end", "is": "a minimum", "energy_eV": 0.55, "lengths_Å": {"H117–Cl115": 1.31, "Hf112–N116": 2.04, "N116–H117": 4.46, "Hf112–Cl115": 4.55}, "stiff_vibrations_per_cm": [1533, 2574, 3394, 3513, 3603], "bonded_neighbours_Å": {"Hf112": "O98 1.92, O105 2.36, N116 2.04, Cl114 2.33, Cl113 2.44", "Cl115": "H117 1.31", "N116": "H118 1.01, H119 1.01, Hf112 2.04", "H117": "Cl115 1.31"}, "bader_charges_e": {"Hf112": 2.57, "Cl115": -0.35, "N116": -1.34, "H117": 0.35}, "gap_eV": {"r²SCAN+rVV10": 4.81, "HSE06-D3(BJ)": 5.88}, "dipole_e_Å": 0.0, "other_bonds_since_the_reactants": "O105–Hf112 formed, and O104–Hf112 parted"}, {"state": "the surface after the step", "is": "a minimum", "lengths_Å": {"Hf112–N116": 2.04}, "stiff_vibrations_per_cm": [1533, 3328, 3510, 3597], "bonded_neighbours_Å": {"Hf112": "O98 1.93, O105 2.40, N116 2.04, Cl114 2.33, Cl113 2.42", "N116": "H118 1.01, H119 1.01, Hf112 2.04"}, "bader_charges_e": {"Hf112": 2.57, "N116": -1.34}, "gap_eV": {"r²SCAN+rVV10": 4.89, "HSE06-D3(BJ)": 5.96}, "band_edges_from_the_vacuum_eV": {"r²SCAN+rVV10": {"highest_filled": -7.49, "lowest_empty": -2.61}, "HSE06-D3(BJ)": {"highest_filled": -8.2, "lowest_empty": -2.23}}, "dipole_e_Å": -0.15, "other_bonds_since_the_reactants": "O105–Hf112 formed, and O104–Hf112 parted"}, {"state": "the leaving gas", "is": "a molecule of HCl", "lengths_Å": {"H117–Cl115": 1.28}, "stiff_vibrations_per_cm": [2974], "bonded_neighbours_Å": {"Cl115": "H117 1.28", "H117": "Cl115 1.28"}, "bader_charges_e": {"Cl115": -0.29, "H117": 0.29}, "homo_lumo_gap_eV": {"r²SCAN+rVV10": 7.77, "HSE06-D3(BJ)": 8.29}}]}, "structures": {"about": "Positions in Å of the reacting groups and the atoms that hold them, with the vacuum along +z. The slab is periodic in its plane, so two bonded atoms may be printed a cell apart. The minima and saddles are r²SCAN+rVV10's.", "the path's start": "O98 1.52 11.56 13.74; O105 1.06 14.58 14.13; Hf112 1.20 12.60 15.39; Cl113 -1.12 12.05 15.45; Cl114 2.13 11.03 16.85; Cl115 0.77 14.46 16.98; N116 3.35 13.58 15.49; H117 3.39 14.08 16.37; H118 4.12 12.92 15.47; H119 3.53 14.26 14.76", "the saddle": "O98 1.30 11.47 13.67; O105 1.22 14.54 14.18; Hf112 1.35 12.47 15.32; Cl113 -0.68 13.33 16.26; Cl114 1.67 10.73 16.84; Cl115 1.43 16.67 16.53; N116 3.15 13.32 15.82; H117 1.86 15.65 17.18; H118 3.66 13.08 16.66; H119 3.55 14.14 15.40", "the path's end": "O98 1.30 11.47 13.66; O105 1.19 14.55 14.20; Hf112 1.37 12.47 15.30; Cl113 -0.70 13.27 16.33; Cl114 1.63 10.72 16.81; Cl115 -0.23 16.65 16.14; N116 3.20 13.24 15.76; H117 -0.63 15.44 16.44; H118 3.67 13.03 16.63; H119 3.56 14.10 15.37"}, "notes_on_the_results": {"doubts": ["At the saddle none of the step's own bonds is clearly forming or breaking: each is either well beyond a bond's length or little changed by the unstable mode, in which H117 moves most. So it's either a very loose saddle or that of another motion on the way, such as a group's turning. Values that rest on it are this path's, and a better path may lie lower."]}, "run_times": ["search for the lowest product with the learned potential PET-MAD and D3(BJ), 2 runs (117 to 119 atoms): 322 to 749 s each on 16 vCPUs (AMD EPYC, Intel Xeon).", "first guesses at the step's saddles with the learned potential PET-MAD and D3(BJ), 2 runs (117 to 119 atoms): 281 to 359 s each on 16 vCPUs (AMD EPYC).", "relaxations with a learned potential, and not DFT, 3 runs (115 to 119 atoms): 35 to 51 s each on one shared H100.", "checks of the proposed structures with the learned potential PET-MAD and D3(BJ), 3 runs (117 to 119 atoms): 31 to 194 s each on 8 vCPUs (Intel Xeon).", "r²SCAN+rVV10 relaxation in our DFT code, with the learned potential PET-MAD choosing the steps, 17 runs (112 to 119 atoms): 25 to 137 s each on 16 vCPUs (AMD EPYC, Intel Xeon).", "r²SCAN+rVV10 single point in our DFT code, with a search for lower electronic states, 20 runs (112 to 119 atoms): 40 to 323 s each on 16 vCPUs (AMD EPYC, Intel Xeon).", "r²SCAN+rVV10 relaxation of a molecule in our DFT code, with the learned potential PET-MAD choosing the steps, 3 runs (2 to 5 atoms): 14 to 19 s each on 8 vCPUs (AMD EPYC).", "r²SCAN+rVV10 single point of a molecule in our DFT code, with a search for lower electronic states, 3 runs (2 to 5 atoms): 18 to 32 s each on 8 vCPUs (AMD EPYC, Intel Xeon).", "search for the step's paths with the learned potential PET-MAD and D3(BJ) (119 atoms): 5,497 s on 16 vCPUs (AMD EPYC).", "searches for saddles and their ends with a learned potential, and not DFT, 3 runs (119 atoms): 24 to 363 s each on one shared H100.", "turning groups about their bonds, with no energies: 3 s on 4 vCPUs (AMD EPYC).", "r²SCAN+rVV10 search for saddles and their ends in our DFT code, with the learned potential PET-MAD choosing the steps (119 atoms): 1,645 s on 16 vCPUs (AMD EPYC).", "rev-vdW-DF2 single point in our DFT code, with a search for lower electronic states, 2 runs (115 to 117 atoms): 46 to 67 s each on 16 vCPUs (AMD EPYC).", "RPBE single point in our DFT code, with a search for lower electronic states, 2 runs (115 to 117 atoms): 41 to 43 s each on 16 vCPUs (AMD EPYC, Intel Xeon).", "HSE06-D3(BJ) single point in our DFT code, with a search for lower electronic states (117 atoms): 14 s on one H100.", "ωB97M-V single point in our DFT code, with a search for lower electronic states, 2 runs (115 to 117 atoms): 38 to 42 s each on one H200.", "rev-vdW-DF2 single point of a molecule in our DFT code, with a search for lower electronic states, 2 runs (2 to 4 atoms): 10 to 16 s each on 8 vCPUs (AMD EPYC).", "RPBE single point of a molecule in our DFT code, with a search for lower electronic states, 2 runs (2 to 4 atoms): 6 to 9 s each on 8 vCPUs (AMD EPYC).", "HSE06-D3(BJ) single point of a molecule in our DFT code, with a search for lower electronic states, 2 runs (2 to 4 atoms): 11 to 15 s each on 8 vCPUs (AMD EPYC).", "ωB97M-V single point of a molecule in our DFT code, with a search for lower electronic states, 2 runs (2 to 4 atoms): 31 to 62 s each on 8 vCPUs (AMD EPYC, Intel Xeon).", "HSE06-D3(BJ) single point in our DFT code, with a search for lower electronic states (115 atoms): 17 s on one H200.", "rev-vdW-DF2 single points on 4 structures in our DFT code, with a search for lower electronic states (119 atoms): 244 s on 16 vCPUs (AMD EPYC).", "RPBE single points on 4 structures in our DFT code, with a search for lower electronic states (119 atoms): 215 s on 16 vCPUs (AMD EPYC).", "HSE06-D3(BJ) single points on 4 structures in our DFT code, with a search for lower electronic states (119 atoms): 54 s on one H200.", "ωB97M-V single points on 4 structures in our DFT code, with a search for lower electronic states (119 atoms): 140 s on one H200.", "r²SCAN+rVV10 force constants by finite differences in our DFT code, 5 runs (115 to 119 atoms): 521 to 841 s each on 16 vCPUs (AMD EPYC).", "r²SCAN+rVV10 force constants by finite differences in our DFT code, 2 runs (2 to 4 atoms): 33 to 44 s each on 8 vCPUs (AMD EPYC)."]}